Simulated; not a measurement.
{"formula": "VCr2", "space_group": "I4/mmm", "property": "optical response and colour of a metal", "method": {"name": "r²SCAN", "program": "dft", "known_error": "In our tests on 21 metals, its reflectance near 633 nm missed the measured one by 4 percentage points in the median, but by 19 to 28 in copper, TiN and AuAl₂, and in an earlier test by 38 in VN."}, "notes": ["The spectrum is that of independent particles, without local fields or spin–orbit coupling. The free electrons' damping isn't calculated, but taken as 0.1 eV. The transitions between bands are smeared by 0.1 eV, and their lifetimes, which would smooth peaks and dips, are left out.", "A reflectance is a flat surface's at normal incidence, and the colour is that of its mirror reflection in daylight. They and ε are means over polarisations. The film is free-standing and has that mean ε, and the sunlight is AM1.5G. The sphere is far smaller than the wavelength, and a value for a range is a mean over photon energy.", "These are the figures of the magnetic order that is given, and can change much with that order. The plasma energy and colour can be far off if the moments are false.", "The lowest plasmon is taken as the first energy at which ε₁ rises through zero with an ε₂ under 2, or under 5 if that zero is sharp. The strongest peak of energy loss can lie far higher. Over 8 eV ε₁ often grazes zero, so the plasmon can be many eV wide, and another zero could have counted. Its energy hasn't been tested against measurement.", "The remaining notes are on the crystal's structure and ground state.", "r²SCAN puts the magnetic metals Cr, Fe and Co too low in energy beside many of their compounds, so one that has been made can seem unstable, most of all where that element is among its competing phases.", "r²SCAN can give a metal moments that are too large, or that the real one lacks, and can choose the wrong order."], "structure": {"cell": {"a": 2.934, "c": 8.89}, "sites": [["V", "2a", 0, 0, 0], ["Cr", "4e", 0, 0, 0.3311]], "relaxed_in": "r²SCAN", "starting_structure": "a calculated one from the Open Quantum Materials Database"}, "values": {"unscreened_plasma_energy_of_free_electrons_eV": 5.18, "least_unscreened_plasma_energy_over_polarisations_eV": 4.43, "polarisation_of_plasmon_and_onset": "across c", "lowest_plasmon_eV": 10.22, "interband_onset_eV": null, "reflectance_percent": {"450 nm": 57, "550 nm": 58, "633 nm": 54, "650 nm": 53}, "permittivity_at_633_nm": {"ε1": 23, "ε2": 26}, "interband_ε2": {"0.5 eV": 32, "0.75 eV": 14, "1 eV": 19, "1.25 eV": 14, "1.5 eV": 13, "2 eV": 28, "3 eV": 30, "5 eV": 9.8}, "colour_CIELAB": {"L*": 80, "a*": -2, "b*": 0, "C*": 2}, "sunlight_absorbed_by_an_opaque_piece_percent": 44, "daylight_through_a_10_nm_film_percent": 13, "width_of_hyperbolic_range_eV": 0.0, "absorption_of_a_small_sphere_in_water_um2_per_um3": {"400 to 700 nm": 7.0, "700 to 1350 nm": 5.2}, "mean_interband_ε2_from_800_to_2500_nm": 17}, "ground_state": {"method": "r²SCAN", "program": "dft", "energy_above_hull_meV_per_atom": 32, "magnetic_order": "antiferromagnetic"}, "notes_on_the_results": {"notes": ["The free electrons' plasma energy is 5.18 eV (5.5 across c and 4.4 along c). The plasmon is given for light polarised across c, where the crystal conducts best. That polarisation's ε₁ first rises through zero at 1.24 eV, but with an ε₂ of 13 that is too damped to count as a plasmon. The lowest zero that is sharp, or has little loss, is the plasmon at 10.22 eV.", "Up to 8 eV, the mean ε₂ of the transitions between bands has local peaks of 21 at 1.1 eV, 34 at 2.2 eV and 4.7 at 7.5 eV. For light polarised across c, the ε₂ of the transitions between bands is already over 1 at 0.3 eV, the lowest energy that is looked at, so no onset is given. A clear window, in which it stays under 1 just above the plasmon, is looked for only where the plasmon lies under 5 eV.", "At 633 nm, depending on the polarisation, it reflects 53% across c and 56% along c, a contrast of 3 points.", "Between 0.5 and 5 eV, a small sphere of it in water absorbs with its most prominent peak at 1.24 eV, where its cross-section for each volume is 8.2 μm² per μm³ and ε is 0.11 + 13i for the polarisation that absorbs most. By 5 eV that cross-section has risen further, to 31. The sphere's plasmon needs ε₁ near −3.5 and a small ε₂.", "From 0.79 eV to 1.23 eV, ε₁ is negative for one polarisation and positive for another. But to count as hyperbolic it has to be larger in size than ε₂ in both, and no such range is 0.05 eV wide. Within that stretch it comes nearest at 0.96 eV, where ε is −9.4 + 18i across c and 12 + 25i along c."]}, "run_times": {"this_property": ["r²SCAN single point with independent-particle optics (6 atoms, 1,152 k-points, 55 empty bands, spin-polarised): 11 min on 4 vCPUs (AMD EPYC)."]}}